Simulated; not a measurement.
{"formula": "K2ZrO3", "space_group": "Pnma", "property": "effective masses", "method": {"name": "r²SCAN without spin–orbit coupling or phonons, as the bare bands' conductivity masses, averaged over each edge's carriers at 300 K", "program": "The DFT code and BoltzTraP2 26.3.1", "known_error": "In our tests against HSE06 with spin–orbit coupling, r²SCAN's mean masses were 8% off for the electrons of 12 semiconductors and 13% off for the holes of nine, which were mostly too light."}, "notes": ["A carrier's mass is the harmonic mean over directions.", "The distance to the next band is the least at one k-point, among the states within 0.1 eV of the edge.", "The remaining notes are on the crystal's structure and ground state.", "The gap in r²SCAN is typically 20 to 30% too narrow, by our tests."], "values": {"electron_mass_mₑ": 0.55, "electron_masses_by_direction_mₑ": {"along c": 0.54, "along b": 0.54, "along a": 0.57}, "electron_density_of_states_mass_mₑ": 0.54, "effective_density_of_conduction_states_at_300_K_per_cm3": 1e+19, "conduction_bottom_at": "Γ", "distance_to_the_next_conduction_band_eV": 0.34, "hole_mass_mₑ": 2.9, "hole_masses_by_direction_mₑ": {"along a": 1.6, "along c": 2.7, "along b": 46}, "hole_density_of_states_mass_mₑ": 4.8, "effective_density_of_valence_states_at_300_K_per_cm3": 2.7e+20, "valence_top_at": "Γ", "distance_to_the_next_valence_band_eV": 0.0}, "structure": {"cell": {"a": 5.882, "b": 10.449, "c": 6.955}, "sites": [["K", "8d", 0.2337, 0.0857, 0.1135], ["Zr", "4c", 0.2774, 0.25, 0.6585], ["O", "4c", 0.3419, 0.25, 0.3899], ["O", "8d", 0.0149, 0.1214, 0.7293]], "relaxed_in": "r²SCAN", "starting_structure": "a measured one from the Crystallography Open Database"}, "ground_state": {"method": "r²SCAN", "program": "dft", "energy_above_hull_meV_per_atom": 0, "magnetic_order": "none"}, "run_times": {"this_property": ["r²SCAN single point with band energies, 5 runs (24 atoms, 24 k-points): from 10 s (bands at 30 k-points) to 38 s (bands at 320 k-points) on 16 vCPUs (AMD EPYC), summing to 2.1 min.", "BoltzTraP2, band interpolation and Boltzmann transport (24 atoms, 12 bands, 424 irreducible k-points): 6 s on 4 vCPUs (AMD EPYC).", "Together these used 34 vCPU-minutes."]}}